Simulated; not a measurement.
{"formula": "Rh2S2BrCl", "space_group": "Cm", "property": "effective masses", "method": {"name": "r²SCAN+rVV10 without spin–orbit coupling or phonons, as the bare bands' conductivity masses, averaged over each edge's carriers at 300 K", "program": "The DFT code and BoltzTraP2 26.3.1", "known_error": "We have no test on the edges of a gap that may lie between d levels, whose masses depend strongly on the functional."}, "notes": ["The layers lie in the bc plane.", "A carrier's mass is the harmonic mean over directions.", "The distance to the next band is the least at one k-point, among the states within 0.1 eV of the edge.", "Coordinates of k are in the reciprocal axes of the conventional cell."], "caution": "Some of these results are doubtful; see the notes after them.", "structure": {"cell": {"a": 12.826, "b": 3.413, "c": 6.298, "beta": 117.64}, "sites": [["Rh", "2a", 0, 0, 0], ["Rh", "2a", 0.4948, 0, 0.4653], ["S", "2a", 0.5999, 0, 0.2554], ["S", "2a", 0.8924, 0, 0.2093], ["Br", "2a", 0.1316, 0, 0.7887], ["Cl", "2a", 0.3775, 0, 0.69]], "relaxed_in": "r²SCAN+rVV10", "starting_structure": "a calculated one from the Open Quantum Materials Database"}, "values": {"electron_mass_mₑ": 0.55, "electron_masses_by_direction_mₑ": {"along c": 0.27, "along b": 0.9, "normal to the bc plane": 1.7}, "electron_mass_within_layers_mₑ": 0.41, "electron_density_of_states_mass_mₑ": 0.71, "effective_density_of_conduction_states_at_300_K_per_cm3": 1.5e+19, "conduction_bottom_at": "zone-boundary point k = (1, 0, −0.5)", "distance_to_the_next_conduction_band_eV": 0.68, "hole_mass_mₑ": 1.7, "hole_masses_by_direction_mₑ": {"at 14° from a": 1.0, "along b": 1.8, "at 14° from the normal to the ab plane": 3.8}, "hole_mass_within_layers_mₑ": 1.8, "hole_density_of_states_mass_mₑ": 2.8, "effective_density_of_valence_states_at_300_K_per_cm3": 1.2e+20, "valence_top_at": "zone-boundary point k = (1, 0, −0.5)", "distance_to_the_next_valence_band_eV": 0.28}, "ground_state": {"method": "r²SCAN+rVV10", "program": "dft", "energy_above_hull_meV_per_atom": 27, "magnetic_order": "none"}, "notes_on_the_results": {"notes": ["The gap of these bands, 0.95 eV, is well under HSE06's with spin–orbit coupling, 1.90, but HSE06 can overstate the gaps of such compounds, so either may be the nearer.", "The remaining notes are on the crystal's structure and ground state.", "In our tests on compounds of Rh, Ir, Pd, Pt or Au with oxygen or a halogen, so narrow a gap in r²SCAN+rVV10 was typically 45 to 65% narrower than HSE06's, which may itself be too wide."]}, "run_times": {"this_property": ["r²SCAN+rVV10 single point with band energies, 2 runs (6 atoms, 80 k-points): 7 s (bands at 1 k-point) and 19 s (bands at 137 k-points) on 4 vCPUs (Intel Xeon).", "r²SCAN+rVV10 single point with band energies, 4 runs (6 atoms, 80 k-points): from 8 s to 20 s (both of those: bands at 320 k-points) on 16 vCPUs (Intel Xeon), summing to 49 s.", "BoltzTraP2, band interpolation and Boltzmann transport (6 atoms, 4 bands, 649 irreducible k-points): 17 s on 4 vCPUs (AMD EPYC).", "Together these used 16 vCPU-minutes."]}}